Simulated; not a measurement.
{"formula": "RhAsO4", "space_group": "Cmmm", "property": "Bader charges", "method": {"name": "r²SCAN, with Bader's analysis of the density", "program": "our DFT code", "known_error": "In our tests on over 100 crystals, our DFT code's and VASP's mean charges of an element differed by 0.01 e in the median, and by about 0.3 e at most, in perchlorates, where our DFT code's match a calculation with all the electrons."}, "notes": ["A Bader charge is not an oxidation state: in a salt it's usually smaller, and in an alloy it also counts how the atoms share the space.", "Our own script averages the atoms' charges, and gives any maximum of the density on a bond between two like atoms of a non-metal or metalloid to those atoms.", "Electrons between the atoms, as in an electride, count as an atom's unless the density has a maximum there."], "caution": "The crystal's structure or ground state is in some doubt; see the notes after the results.", "structure": {"cell": {"a": 6.212, "b": 6.402, "c": 2.991}, "sites": [["Rh", "2a", 0, 0, 0], ["As", "2c", 0.5, 0, 0.5], ["O", "4h", 0.2116, 0, 0.5], ["O", "4i", 0, 0.3163, 0]], "relaxed_in": "r²SCAN", "starting_structure": "a calculated one from the Materials Project"}, "values": {"mean_charges_e": {"Rh": 1.53, "As": 2.79, "O": -1.08}, "mean_basin_volumes_Å3": {"Rh": 11.1, "As": 6.5, "O": 10.5}}, "ground_state": {"method": "r²SCAN", "program": "our DFT code", "energy_above_hull_meV_per_atom": 36, "magnetic_order": "none"}, "notes_on_the_results": {"notes": ["The remaining notes are on the crystal's structure and ground state.", "The crystal lies 36 meV per atom above another structure of this formula, one from our own calculations in space group Fdd2.", "The ground state's bands, in r²SCAN, touch or overlap only slightly, and that functional can close a real gap."]}, "run_times": {"this_property": ["Our DFT code, r²SCAN single point with Bader charges (6 atoms, 1,408 k-points): 14 s on 4 vCPUs (AMD EPYC)."]}}